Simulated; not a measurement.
{"material": "amorphous Hf₆₁Si₂₄Zr₁₅ oxynitride with 23% N", "nominal_atomic_percent": {"Hf": 21.83, "N": 14.77, "O": 49.44, "Si": 8.59, "Zr": 5.37}, "how_its_cells_were_made": "The learned potential PET-MAD-S 1.6 cooled 6 melts of about 97 atoms (starting temperature 4100 to 4400 K) at 91 to 97 K/ps, with its pressure corrected to DFT's, to 45% of their starting temperature, and then to 300 K in a few ps. VASP, in r²SCAN+rVV10 without spin, then relaxed each glass's atoms and volume at 0 K. Springs kept the hot anions from pairing. So fast a quench leaves more disorder than a real glass has, and the composition may really crystallise or unmix.", "cell": "Number 6 of 6. One cell's values scatter about the glass's.", "atoms_in_the_cell": {"Hf": 21, "N": 14, "O": 47, "Si": 8, "Zr": 5}, "structure": {"method": "A learned potential's quench, last relaxed in r²SCAN+rVV10 by our DFT code.", "cubic_cell_side_angstrom": 10.623, "positions_angstrom": {"Hf": [[6.9, 6.57, 6.31], [9.94, 4.37, 9.36], [0.65, 4.95, 3.23], [4.66, 4.93, 7.37], [8.55, 6.44, 0.9], [3.75, 1.53, 6.52], [0.06, 1.48, 0.96], [7.98, 9.66, 0.02], [5.59, 7.39, 9.46], [8.76, 1.5, 8.66], [7.99, 4.81, 3.95], [5.47, 0.32, 3.84], [1.74, 4.31, 6.16], [7.32, 2.9, 1.15], [8.37, 8.3, 4.12], [2.96, 7.13, 3.72], [7.57, 3.23, 6.48], [9.82, 8.51, 8.08], [1.89, 2.16, 9.07], [4.18, 8.47, 6.69], [4.68, 4.07, 4.13]], "N": [[4.47, 8.64, 3.11], [8.54, 2.71, 4.67], [3.85, 8.11, 8.6], [9.77, 10.41, 1.73], [9.37, 5.66, 2.8], [6.99, 6.74, 4.18], [1.85, 9.32, 2.9], [8.47, 10.04, 8.52], [7.45, 10.11, 4.51], [1.7, 6.4, 2.27], [8.47, 5.2, 6.0], [10.42, 2.4, 9.66], [6.07, 4.42, 5.84], [4.17, 5.26, 9.66]], "O": [[9.18, 2.44, 1.99], [3.16, 0.48, 8.24], [6.4, 6.51, 0.64], [7.84, 8.22, 2.05], [9.8, 6.46, 7.99], [0.41, 5.93, 5.45], [3.68, 3.64, 5.96], [1.53, 4.32, 9.44], [5.1, 10.28, 6.07], [0.74, 8.84, 9.14], [4.72, 6.65, 6.09], [9.75, 1.81, 6.83], [8.32, 4.49, 0.23], [5.12, 1.97, 4.83], [3.15, 2.78, 0.15], [3.32, 9.21, 0.65], [1.16, 3.66, 1.75], [0.57, 3.29, 4.78], [7.93, 1.2, 10.53], [2.57, 8.25, 5.43], [10.41, 0.81, 4.49], [8.63, 7.83, 10.01], [5.74, 3.11, 0.04], [6.78, 1.24, 2.51], [0.14, 9.35, 6.54], [6.29, 5.89, 8.19], [10.43, 5.81, 0.18], [0.09, 8.09, 1.09], [1.44, 0.58, 10.21], [4.24, 3.01, 8.42], [7.05, 1.38, 7.25], [8.37, 8.14, 6.19], [1.9, 2.45, 7.1], [8.26, 3.51, 8.39], [2.03, 6.82, 10.16], [4.56, 5.92, 3.17], [0.02, 4.3, 7.33], [2.52, 5.16, 4.42], [6.21, 8.34, 7.47], [6.54, 3.98, 2.81], [1.75, 1.34, 1.99], [2.65, 0.53, 5.32], [4.12, 0.46, 2.42], [10.29, 8.68, 3.75], [3.67, 3.19, 2.71], [6.17, 9.1, 10.38], [2.63, 5.61, 7.58]], "Si": [[2.55, 5.58, 9.25], [9.95, 5.61, 6.61], [2.52, 2.72, 1.74], [1.0, 6.76, 0.79], [0.25, 9.19, 2.28], [10.07, 2.2, 5.3], [3.38, 9.67, 2.2], [4.42, 3.59, 9.98]], "Zr": [[5.87, 7.27, 2.47], [2.53, 9.53, 9.5], [8.61, 0.92, 3.32], [7.16, 10.02, 6.71], [1.21, 9.83, 5.0]]}}, "density": {"method": "The volume that VASP's r²SCAN+rVV10 gave after the learned potential's quench.", "known_error": "It was 4% from the measured density (root mean square) in 45 oxide glasses and dense films.", "g_per_cm3": 7.45}, "thermal_conductivity": {"method": "Calculated by the harmonic theory of Allen and Feldman, in r²SCAN+rVV10 without spin, by our plane-wave PAW DFT code. That relaxed the cell's atoms again at its volume, to 0.003 eV/Å, and found its force constants by perturbation theory, at 500 eV and Γ. They were interpolated to 4×4×4 wavevectors, with the long-ranged forces of the Born charges. A mode's diffusivity sums its couplings to the others by the heat flux, and we gave that sum's delta function a Gaussian's standard deviation of 1.3 meV, which is four spacings of the lower half of the modes. The modes have Bose–Einstein statistics, and the structure is frozen at every temperature. Anharmonicity, the long free paths of sound waves, any electrons' heat and a film's interfaces are left out.", "known_error": "It usually reads low, and it failed its check on films. For about 55 bulk oxide glasses at room temperature, it gave a median 0.8 of the measured value, and 0.65 to 1.1 for eight in ten. About a quarter of those were measured as diffusivities, which we multiplied by our own heat capacities. For 19 oxide and nitride films the median was 0.8 too, but that range was 0.5 to 1.6, and it predicted the changes between one laboratory's films no better than assuming none. In–Zn and In–Ga–Zn oxides read 0.45 to 0.75, and no oxide of Hf or Zr could be checked. Other temperatures are nearly unchecked, and the cold values can be much lower still, as Si₃N₄'s was at 100 K.", "at_300_k_w_per_m_k": 0.721, "along_x_y_and_z_at_300_k_w_per_m_k": [0.697, 0.732, 0.733], "by_temperature_w_per_m_k": {"100 K": 0.352, "150 K": 0.485, "200 K": 0.587, "250 K": 0.664, "300 K": 0.721, "400 K": 0.794, "500 K": 0.836, "600 K": 0.862}}, "dielectric_response": {"method": "Perturbation theory in r²SCAN+rVV10 by our DFT code, on a shifted 2×2×2 mesh, with the ions' part from the harmonic modes at Γ. One soft mode can dominate that part in a cell.", "known_error": "These weren't themselves checked against measurements. In 356 oxide cells both constants were a median 2% above those of a method in VASP, whose static constant erred by about 25% against measured oxides. That one was 1.6 to 1.8 times too high for five of nine films with much La or Zr, and only 0.4 to 0.6 of the four highest measured constants, those of Nb₂O₅, SrTa₂O₆, LaLuO₃ and a bismuth borate.", "electronic_dielectric_constant": 4.53, "static_dielectric_constant": 18.8, "mean_born_charges_e": {"Hf": 4.8, "N": -2.93, "O": -2.4, "Si": 3.53, "Zr": 4.98}}, "run_times": ["r²SCAN+rVV10 relaxation, perturbation theory with a field and Allen–Feldman sums in our DFT code (95 atoms): 622 s on 16 vCPUs (AMD EPYC)."]}